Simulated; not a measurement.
{"formula": "NaPbBi", "space_group": "Cmc2_1", "property": "optical response and colour of a metal", "method": {"name": "r²SCAN+rVV10", "program": "dft", "known_error": "In our tests on 21 metals, its reflectance near 633 nm missed the measured one by 4 percentage points in the median, but by 19 to 28 in copper, TiN and AuAl₂, and in an earlier test by 38 in VN."}, "notes": ["The spectrum is that of independent particles, without local fields or spin–orbit coupling. The free electrons' damping isn't calculated, but taken as 0.1 eV. The transitions between bands are smeared by 0.1 eV, and their lifetimes, which would smooth peaks and dips, are left out.", "A reflectance is a flat surface's at normal incidence, and the colour is that of its mirror reflection in daylight. They and ε are means over polarisations. The film is free-standing and has that mean ε, and the sunlight is AM1.5G. The sphere is far smaller than the wavelength, and a value for a range is a mean over photon energy. The dip is the lowest clear local minimum from 390 to 750 nm, and its place is only rough.", "The lowest plasmon is taken as the first energy at which ε₁ rises through zero with an ε₂ under 2, or under 5 if that zero is sharp. The strongest peak of energy loss can lie far higher. Over 8 eV ε₁ often grazes zero, so the plasmon can be many eV wide, and another zero could have counted. Its energy hasn't been tested against measurement."], "caution": "The crystal's structure or ground state is in some doubt; see the notes after the results.", "structure": {"cell": {"a": 4.925, "b": 10.453, "c": 7.375}, "sites": [["Na", "4a", 0, 0.0332, 0], ["Pb", "4a", 0, 0.3354, 0.2156], ["Bi", "4a", 0, 0.3498, 0.7916]], "relaxed_in": "r²SCAN+rVV10", "starting_structure": "a calculated one from the Alexandria database"}, "values": {"unscreened_plasma_energy_of_free_electrons_eV": 3.02, "least_unscreened_plasma_energy_over_polarisations_eV": 2.01, "polarisation_of_plasmon_and_onset": "along b", "lowest_plasmon_eV": 11.7, "interband_onset_eV": null, "reflectance_percent": {"450 nm": 62, "550 nm": 56, "633 nm": 53, "650 nm": 53}, "permittivity_at_633_nm": {"ε1": 7.1, "ε2": 25}, "dip_in_reflectance": {"wavelength_nm": 620, "reflectance_percent": 53}, "interband_ε2": {"0.5 eV": 3.8, "0.75 eV": 3.8, "1 eV": 4.6, "1.25 eV": 18, "1.5 eV": 35, "2 eV": 25, "3 eV": 16, "5 eV": 4.6}, "colour_CIELAB": {"L*": 80, "a*": -1, "b*": -5, "C*": 5}, "sunlight_absorbed_by_an_opaque_piece_percent": 46, "daylight_through_a_10_nm_film_percent": 16, "width_of_hyperbolic_range_eV": 0.1, "absorption_of_a_small_sphere_in_water_um2_per_um3": {"400 to 700 nm": 11, "700 to 1350 nm": 2.6}, "mean_interband_ε2_from_800_to_2500_nm": 13}, "ground_state": {"method": "r²SCAN+rVV10", "program": "dft", "energy_above_hull_meV_per_atom": 1, "magnetic_order": "none"}, "notes_on_the_results": {"notes": ["The free electrons' plasma energy is 3.02 eV (3.1 along a, 3.7 along b and 2.0 along c). The plasmon is given for light polarised along b, where the crystal conducts best. That polarisation's ε₁ first rises through zero at 0.69 eV, but with an ε₂ of 12 that is too damped to count as a plasmon. The lowest zero that is sharp, or has little loss, is the plasmon at 11.70 eV.", "Up to 8 eV, the mean ε₂ of the transitions between bands has a local peak of 36 at 1.5 eV. For light polarised along b, the ε₂ of the transitions between bands is already over 1 at 0.3 eV, the lowest energy that is looked at, so no onset is given. A clear window, in which it stays under 1 just above the plasmon, is looked for only where the plasmon lies under 5 eV.", "At 633 nm, by axis, ε is 11 + 16i along a, 6.1 + 31i along b and 4.0 + 26i along c. Depending on the polarisation, it reflects 45% along a, 58% along b and 56% along c, a contrast of 13 points.", "The absorption of a small sphere of it in water has no strong, clear peak between 0.5 and 5 eV, but rises to 112 μm² per μm³ by 5 eV. The sphere's plasmon needs ε₁ near −3.5 and a small ε₂.", "From 0.46 eV to 0.56 eV the crystal is hyperbolic: ε₁ is negative for one polarisation and positive for another, and in both larger in size than ε₂. The loss matters least at 0.48 eV, where ε is −19 + 12i along a, −27 + 19i along b and 7.0 + 3.8i along c. Its lower end is set by the positive ε₁, and just beyond it ε is 4.4 + 4.6i along c. Its upper end is set by the negative ε₁, and just beyond it ε is −8.5 + 8.8i along a.", "The remaining notes are on the crystal's structure and ground state.", "Learned potentials relaxed some other structures of this formula and put them higher, and DFT didn't calculate them, so one may still be lower."]}, "run_times": {"this_property": ["r²SCAN+rVV10 single point with independent-particle optics (6 atoms, 400 k-points, 200-point k-mesh for the optics, 91 bands, k·p interpolation between the k-points): 83 s on 4 vCPUs (Intel Xeon)."]}}